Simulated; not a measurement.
{"material": "amorphous NbTaO₅ on 4H-SiC", "family": "amorphous insulators on GaN and silicon carbide", "design": {"channel": "4H-SiC", "host": "Nb", "guest": "Ta", "share": 0.5, "nitrogen": 0}, "what": "band alignment of amorphous NbTaO₅ on 4H-SiC(0001)", "method": "The line-up is the mean of 10 stacks in r²SCAN, and the insulator's edges are the median of 6 vibrating cells in dielectric-dependent PBE0. All were quenched with the learned potential PET-MAD. The channel's edges are HSE06's, with spin–orbit coupling. The code is our DFT code, but for the channel's lattice and spin–orbit shift and the permittivity, which are VASP's. The interfaces are abrupt, with no interlayer. A stack has a gap if r²SCAN gives it over 0.3 eV at its one k-point. The others are averaged in, and the barriers are unsound if they are the majority. The optical permittivity is from r²SCAN in VASP.", "check_against_measurements": {"summary": "Barriers for holes were compared with 18 photoemission values from three groups, mostly of simple oxides on GaN. A change of insulator within one group's values was 0.63 eV off, against 1.03 eV for predicting no change, but among the metal oxides alone it was hardly better than predicting no change. Barriers for electrons failed the same check (1.6 eV off, no better than no change), and oxynitrides, the interface's own dipole and the other properties are unchecked.", "properties": {"barrier for holes": {"bar": "missed, with an error in a change of 0.63 eV, where 0.5 was allowed and predicting no change gives 1.03", "least_change_taken_as_resolved": "0.65 eV"}}, "failed": {"barrier for electrons": "an error in a change of 1.63 eV, against a bar of 0.50 and 1.60 for predicting no change"}}, "known_limit": "Against 12 measured cases on GaN and SiC, ten of this method's conduction edges were within about 0.8 eV, as often high as low. MgO's was about 3 eV too low, and that of an oxide of Al and Ti 1.5 eV too high. So a change in the barrier for electrons between insulators was no better than predicting none.", "caveats": ["By our own rule, a cell is partly crystallised if its cations' strongest Bragg peak is over half a perfect crystal's. Glassy ones have 0.15 to 0.4 of it, and some lie between.", "The hybrid's gaps of these glasses can miss those of real films by about 2 eV either way. Silica's is 9.9 eV against a measured 8.9 (Afanas'ev and Stesmans, 2000), and MgO's barriers on GaN are 2.3 eV for holes and 0.1 for electrons, against a measured 1.2 and 2.8 (Supardan and colleagues, 2019)."], "percent_of_stacks_with_a_gap": 100.0, "channel_gap_ev": 3.137, "values": {"electron_barrier_ev": 0.054, "hole_barrier_ev": 1.898, "insulator_gap_ev": 5.089}, "standard_errors_of_sampling": {"electron_barrier_ev": 0.118, "hole_barrier_ev": 0.126, "insulator_gap_ev": 0.179}, "partly_crystallised_but_counted_with_the_rest": {"stacks": "0 of 10", "cells_of_the_glass": "0 of 6"}, "definitions": "The barrier for holes is the channel's valence edge less the insulator's, and that for electrons is the insulator's conduction edge less the channel's. By our own rule, the glass's valence edge passes over one filled level for every 20 anions, which in oxides usually puts it 0.2 to 0.7 eV under the highest, and with nitrogen can put it further. Its conduction edge passes over up to as many empty levels that are spread over fewer than ten atoms.", "run_times": ["r²SCAN and HSE06 on the channel's crystal in our DFT code (8 atoms): 8 s on 16 vCPUs (Intel Xeon).", "melt, quench and vibrations of the glass with PET-MAD, 6 runs (98 atoms): 1,525 to 1,622 s each on 4 vCPUs (AMD EPYC).", "r²SCAN relaxation of the glass in our DFT code, 6 runs (98 atoms): 204 to 607 s each on 16 vCPUs (AMD EPYC, Intel Xeon).", "levels of the glass in our DFT code, once with HSE06 and twice with dielectric-dependent PBE0, 6 runs (98 atoms): 235 to 574 s each on 16 vCPUs (AMD EPYC, Intel Xeon).", "melt and quench of the insulator on the channel with PET-MAD, 10 runs (271 atoms): 747 to 1,619 s each on 16 vCPUs (AMD EPYC, Intel Xeon).", "r²SCAN relaxation of the stack in our DFT code, 10 runs (367 atoms): 195 to 731 s each on 16 vCPUs (AMD EPYC, Intel Xeon)."]}